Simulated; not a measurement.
{"formula": "Ba2VO(PO4)2", "space_group": "C2/c", "property": "spontaneous polarisation and its reversal", "method": {"name": "the symmetry of the structure as r²SCAN+U (U = 1 eV on V) relaxed it, within 0.03 Å", "program": "dft", "known_error": "A shallow polar well can be lost in this method, as that of SbSI, a real ferroelectric, was in our tests."}, "notes": ["The remaining notes are on the crystal's structure and ground state.", "A measured crystal that otherwise matches it is reported with a distortion to a lower symmetry, which the calculated one lacks.", "r²SCAN+U can choose the wrong magnetic order, or give one to a crystal that really has none.", "A U can give moments to a compound with one d electron that really has none, as it does the metal SrVO₃, and VO₂, whose ions really pair."], "caution": "The crystal's structure or ground state is in some doubt; see the notes after the results.", "values": {"spontaneous_polarisation_μC_per_cm2": 0}, "structure": {"cell": {"a": 17.633, "b": 5.482, "c": 9.453, "beta": 110.28}, "sites": [["Ba", "8f", 0.1628, 0.0183, 0.3271], ["V", "4e", 0, 0.5654, 0.25], ["P", "8f", 0.1306, 0.4687, 0.5743], ["O", "4e", 0, 0.8626, 0.25], ["O", "8f", 0.0557, 0.4008, 0.4351], ["O", "8f", 0.1037, 0.4867, 0.7149], ["O", "8f", 0.1693, 0.2901, 0.0581], ["O", "8f", 0.1909, 0.2571, 0.6016]], "relaxed_in": "r²SCAN+U (U = 1 eV on V)", "starting_structure": "a measured one from the Crystallography Open Database"}, "ground_state": {"method": "r²SCAN+U", "program": "dft", "energy_above_hull_meV_per_atom": 0, "magnetic_order": "ferromagnetic", "kind_of_order_is_decided_in_this_method": false}, "notes_on_the_results": {"notes": ["The polar starting structure relaxes into one that isn't polar, and so has nothing to reverse.", "The remaining notes are on the crystal's structure and ground state.", "The crystal's relaxation began in space group C2 with 28 atoms in the primitive cell, and ended within 0.03 Å of the higher symmetry of space group C2/c.", "The magnetic order is undecided, since the lowest states are too close to rank with confidence."]}}